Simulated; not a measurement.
{"formula": "NiS6Br2", "space_group": "P-1", "property": "band gap", "method": {"name": "HSE06, without phonons or spin–orbit coupling, but for the values that name the coupling", "program": "dft", "known_error": "In our tests on eight compounds of Cr, Fe, Co or Ni without moments, HSE06's gap was always wider than the measured one, by 0.5 to 2.3 eV, about as much as it lay above plain r²SCAN's."}, "notes": ["Coordinates of k are in the reciprocal axes of the conventional cell."], "values": {"band_gap_eV": 2.22, "gap_type": "direct", "valence_top_at": "zone-boundary point k = (0.5, 0.5, 0)", "conduction_bottom_at": "zone-boundary point k = (0.5, 0.5, 0)", "least_direct_gap_eV": 2.22, "band_gap_with_spin_orbit_eV": 2.21}, "structure": {"cell": {"a": 4.177, "b": 7.189, "c": 7.814, "alpha": 61.18, "beta": 87.12, "gamma": 81.68}, "sites": [["Ni", "1a", 0, 0, 0], ["S", "2i", 0.062, 0.2529, 0.2613], ["S", "2i", 0.1304, 0.0134, 0.7226], ["S", "2i", 0.1568, 0.7262, 0.5079], ["Br", "2i", 0.4025, 0.7073, 0.1285]], "relaxed_in": "r²SCAN+rVV10", "starting_structure": "a calculated one from the Open Quantum Materials Database"}, "ground_state": {"method": "r²SCAN+rVV10", "program": "dft", "energy_above_hull_meV_per_atom": 97, "band_gap_eV": 0.81, "magnetic_order": "none"}, "notes_on_the_results": {"notes": ["The gap with spin–orbit coupling is HSE06's, less the 0.01 eV that the coupling takes from the gap in r²SCAN on this structure."]}, "run_times": {"this_property": ["HSE06 single point with band energies (9 atoms, 84 k-points, bands at 7 k-points): 18 s on 16 vCPUs (Intel Xeon).", "r²SCAN single point (9 atoms, 48 k-points): 7 s on 4 vCPUs (Intel Xeon).", "r²SCAN single point (9 atoms, 200 k-points): 11 s on 16 vCPUs (Intel Xeon).", "r²SCAN single point with band energies, 2 runs (9 atoms, 120 k-points): 9 s (bands at 344 k-points) and 11 s (bands at 60 k-points) on 16 vCPUs (Intel Xeon).", "r²SCAN single point with band energies (9 atoms, 120 k-points, bands at 30 k-points): 25 s on 4 vCPUs (Intel Xeon).", "r²SCAN+SOC single point with band energies (9 atoms, 84 k-points, with a search for the band edges over many further k-points): 10 s on 16 vCPUs (Intel Xeon).", "Together these used 18 vCPU-minutes.", "Of these, the runs added for a study of the band edges with spin–orbit coupling (methods run: r²SCAN, r²SCAN+SOC) used 13 vCPU-minutes.", "A calculation may also rest on runs that weren't added for it."]}}